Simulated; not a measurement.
{"property": "binding energies and charge levels of a defect pair", "host": "bixbyite In₂O₃", "formula": "In2O3", "space_group": "Ia-3", "defect": "Ge on a site of In next to an interstitial H", "symbol": "Ge_In–H_i", "method": "The defects' values and the gaps are calculated by DFT, and not measured. The main ones are the hybrid HSE06's, with PBE0's and r²SCAN's beside them where those were obtained. The program is the DFT code, a plane-wave PAW code, at 420 eV, with one mean-value k-point in each supercell. In every functional the cell is held at r²SCAN's lattice, and the host's sites and the distances between them are r²SCAN's. At each charge r²SCAN relaxed many starts in the small cell (sites, bonds made or broken, spins and random moves), and the best of those in the main cell. HSE06 then relaxed the best few at the charges that might be stable, with further starts where a carrier might settle on one atom. PBE0, whose gap is wider, relaxed HSE06's lowest states again. Charged cells have Kumagai and Oba's correction (Phys. Rev. B 89, 195205), by our own code, with the static permittivity. Band edges are the perfect crystal's in the same functional, a hybrid's from a coarse mesh plus r²SCAN's change to a fine one, and they aren't shifted to the measured gap. As a check of the size, r²SCAN's lowest structures were relaxed again in the large cell. There is no spin–orbit coupling, dispersion term or vibrational energy. Each run's spin is collinear and fixed. Open shells with no net spin were tried only on dangling bonds in a covalent crystal, or where some moments had turned over by themselves. Holes on separate anions were mostly tried only with parallel spins, so their net spin is undecided.", "known_error": "Against 60 measured levels of pairs, most of them in Si and none a deep one in an oxide, this method's HSE06 missed by 0.09 eV on average and by at most 0.42, so close levels or spins may be in the wrong order, and 14 of the 60 came out metastable or at or beyond a band's edge. Against 18 measured binding energies HSE06 missed by 0.21 eV on average and by at most 0.74, nearly always binding too strongly. Other functionals' values weren't checked against measurements. Levels in wide-gap oxides and nitrides are probably less sure, since they move with the share of exact exchange. The large cell moved about 95% of r²SCAN's levels and bindings by 0.09 eV or less, though it tends to move a layered host's further. Searching 61 defects again, with three times the random moves, found a lower state in HSE06 for 5 of them, by 0.2 to 0.5 eV, and at 7 of 183 stable charges.", "definitions": "The two parts are nearest neighbours of their kinds of site, and an interstitial lies beside its partner or on an atom beside it. A binding energy is the separate parts' energy less the pair's, so it's positive where they attract. At a fixed charge the parts share it in the cheapest way that their counted states allow, which may leave a hole (h⁺) or an electron (e⁻) to the crystal. At a given Fermi level each has its own stable charge, and electrons come and go at that level. A neutral defect is the lowest of its neutral state and its charged ones with their carriers given to the crystal, at the band's edge or self-trapped. Each charge has the lowest sites, shape and spin that were found for it, so a level may join states on unlike sites. Levels are thermodynamic. Stable charges, structures and unlabelled values are HSE06's. A level at or just beyond an edge is of a localised state, and may lie inside the real gap, above all where HSE06's is too narrow. Another functional's values are for the same charges, from its own valence band, and may lie outside its own gap. They're left out where no such state was obtained in it, or its lowest isn't counted. A state isn't counted if a carrier has over 30% of its weight spread on the far half of the atoms, so shallow, hydrogen-like levels are missing, and such a donor or acceptor shows as charged across the gap. Nor is one in which the host breaks down at an extreme charge, by joining its anions with more holes than the parts bring or by further atoms leaving their sites, though most that have a milder charge's shape do count, as do most pairs with v_O at +2. Such states weren't searched in full. A state's energy is its cell's less the perfect cell's, with its electrons exchanged at the valence band's top and no reservoir for its atoms. Its nearest atoms are in Å from its middle. An atom's moment is the spin in its share of the cell, which can be a neighbour's dangling bond's. A small v is a vacancy.", "band_gap_eV": {"HSE06": 2.6, "PBE0": 3.3, "r2SCAN": 1.66}, "binding_energies": {"at_fixed_charge": [{"reaction": "Ge_In(+1) + H_i(+1) → Ge_In–H_i(+2)", "binding_eV": {"HSE06": -0.14, "PBE0": -0.14, "r2SCAN": -0.18, "r2SCAN_in_the_large_cell": -0.2}}], "by_fermi_level_in_HSE06": [{"fermi_level": "the host's own trapped hole's", "reaction": "Ge_In(+1) + H_i(+1) → Ge_In–H_i(+2)", "binding_eV": {"HSE06": -0.14}}, {"fermi_level": "mid-gap", "reaction": "Ge_In(+1) + H_i(+1) → Ge_In–H_i(+2)", "binding_eV": {"HSE06": -0.14}}, {"fermi_level": "the conduction band's bottom", "reaction": "Ge_In(+1) + H_i(+1) → Ge_In–H_i(+2)", "binding_eV": {"HSE06": -0.14}}], "between_neutral_defects_in_HSE06": {"binding_eV": {"HSE06": -0.14}, "with_their_carriers_in_the_crystal": ["Ge_In–H_i(+2)", "Ge_In(+1)", "H_i(+1)"]}}, "stable_charges_in_HSE06": [2], "charge_transition_levels": [], "parts_alone": {"Ge_In": {"stable_charges_in_HSE06": [1], "charge_transition_levels": []}, "H_i": {"stable_charges_in_HSE06": [1], "charge_transition_levels": []}}, "states": [{"method": "HSE06", "charge": 2, "stable_for_fermi_levels_eV": [0.0, 2.6], "net_spin_μB": 0, "structure": "One H lies between the sites, with 1 O at 0.98 Å. One Ge lies on a 6-fold site of In, with 5 O at 1.80 to 2.05 Å. Those two atoms are 3.91 Å apart.", "energy_eV": {"HSE06": 1285.227}, "of_which_Kumagai_Oba_correction_eV": 0.469, "nearest_atoms": ["H 1.28 -0.98 1.10", "Ge -1.28 0.98 -1.10", "O 0.61 -0.58 0.52", "O 2.51 -0.33 2.19", "O -2.07 1.90 -2.44", "O 0.03 2.06 -0.37", "O -2.20 -0.46 -0.35", "O -0.25 -0.11 -2.24", "O -2.52 2.04 0.13", "In 1.42 1.30 1.25", "O 2.59 -2.64 -0.19", "O 0.21 -2.64 2.63", "In -1.17 -1.71 1.22", "In 1.06 -1.72 -1.36", "In 3.97 -1.69 1.24", "In 1.75 -1.69 3.79", "O -0.19 -3.09 -0.13", "In 1.40 -3.89 1.23"], "next_state_found": {"method": "HSE06", "higher_by_eV": {"HSE06": 0.14}, "net_spin_μB": 0, "structure": "One H lies between the sites, with 1 O at 0.98 Å. One Ge lies on a 6-fold site of In, with 6 O at 1.93 to 1.98 Å. Those two atoms are 2.82 Å apart."}}], "search": {"charges_tried": [0, 1, 2], "r2SCAN_relaxations_in_the_small_cell": 202, "r2SCAN_relaxations_in_the_main_cell": 17, "HSE06_relaxations": 5}, "host_crystal": {"lattice": "relaxed in r²SCAN", "primitive_cell_Å": ["5.0785 5.0785 5.0785", "5.0785 -5.0785 -5.0785", "-5.0785 5.0785 -5.0785"], "atoms_Å": ["In 0.0000 0.0000 0.0000", "In 0.0000 5.0785 0.0000", "In 0.0000 0.0000 -5.0785", "In 5.0785 0.0000 0.0000", "In -2.1945 5.0785 -2.5393", "In 7.2731 0.0000 -2.5393", "In 2.1945 0.0000 -2.5393", "In 2.8840 5.0785 -2.5393", "In 2.5393 2.8840 0.0000", "In 2.5393 2.1945 -5.0785", "In 7.6178 2.1945 0.0000", "In -2.5393 2.8840 -5.0785", "In 0.0000 2.5393 -7.2731", "In 5.0785 2.5393 2.1945", "In 5.0785 2.5393 -2.8840", "In 0.0000 2.5393 -2.1945", "O 0.9685 1.4232 -3.7361", "O 4.1100 3.6553 -1.3424", "O -0.9685 3.6553 -3.7361", "O 6.0471 1.4232 -1.3424", "O 0.9685 8.7339 -1.3424", "O 4.1100 -3.6553 -3.7361", "O -0.9685 6.5017 -1.3424", "O 6.0471 -1.4232 -3.7361", "O 1.3424 6.0471 -3.6553", "O 3.7361 -0.9685 -1.4232", "O 1.3424 4.1100 -1.4232", "O 3.7361 0.9685 -3.6553", "O 3.7361 6.0471 3.6553", "O 1.3424 -0.9685 -8.7339", "O 3.7361 4.1100 1.4232", "O 1.3424 0.9685 -6.5017", "O 1.4232 6.4210 0.9685", "O 3.6553 -1.3424 -6.0471", "O 3.6553 6.4210 -0.9685", "O 1.4232 -1.3424 -4.1100", "O 3.6553 3.7361 -4.1100", "O 1.4232 1.3424 -0.9685", "O 1.4232 3.7361 -6.0471", "O 3.6553 1.3424 0.9685"], "static_permittivity_in_r2SCAN_xx_yy_zz": [10.5, 10.5, 10.5], "supercells": {"small": {"atoms": 80, "nearest_image_Å": 10.2}, "main": {"atoms": 160, "nearest_image_Å": 14.4, "matrix": [[-1, 1, 0], [-1, -1, -2], [-1, -2, -1]], "k_point": [-0.02, 0.52, -0.25]}, "large": {"atoms": 320, "nearest_image_Å": 17.6}}}, "notes_on_the_results": {"notes_with_values_in_HSE06_unless_they_name_another_method": ["In HSE06 the host traps a hole by itself, 0.11 eV from the band's edge, so a further one that a defect holds no more than 0.05 eV deeper isn't counted."]}, "run_times": ["search of many r²SCAN relaxations, four at a time, in the small cell, 7 runs (80 to 81 atoms): 515 to 1,621 s each on 16 vCPUs (AMD EPYC).", "r²SCAN relaxation, in the main cell, 18 runs: 64 to 336 s each on 8 vCPUs (AMD EPYC, Intel Xeon).", "HSE06 band edges, in the primitive cell (40 atoms): 15 s on 32 vCPUs (AMD EPYC).", "r²SCAN band edges, in the primitive cell, 2 runs (40 atoms): 7 to 12 s each on 32 vCPUs (AMD EPYC).", "HSE06 relaxation, in the main cell, 6 runs: 6 to 8 s each on one H100.", "r²SCAN relaxation, in the large cell: 54 s on 32 vCPUs (AMD EPYC).", "r²SCAN relaxation, in the large cell: 7 s on one H100.", "PBE0 relaxation, in the main cell, 2 runs: 7 s each on one H100.", "PBE0 band edges, in the primitive cell (40 atoms): 12 s on 32 vCPUs (AMD EPYC)."]}